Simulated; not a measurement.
{"formula": "NaVF4", "space_group": "P2_1/c", "property": "lattice thermal conductivity", "of": {"temperature_K": 600}, "method": {"name": "the phonons' Boltzmann equation with three-phonon, four-phonon and isotope scattering but none by spins, and wave-like tunnelling between branches, on forces from r²SCAN+U", "program": "The DFT code, phono3py 4.13 and FourPhonon 1.3, with our own scripts for the force constants", "known_error": "In our tests near 300 K, some in PBEsol, crystals that were too anharmonic for this method or had imaginary modes came out at 0.3 to 4 times the measured value."}, "notes": ["The crystal is taken as perfectly ordered, and any mixing of its elements on one kind of site, as in a solid solution, would usually lower the conductivity, and greatly if their masses differ widely.", "The forces are those of the antiferromagnetic state that was calculated, at 0 K. Heat that the spins carry is left out, and so is their scattering of phonons. That scattering would lower the lattice's part, above all where the spins are disordered. In our test at 300 K, MnF₂, MnO and MnTe, and NiO and Fe₂O₃ with a U, came out at 0.7 to 1.4 times their measured conductivities, but Cr₂O₃ at 3.4 times.", "An element's sites are numbered in the order in which the structure lists them.", "Wavevectors q are in the reciprocal axes of the conventional cell.", "The remaining notes are on the crystal's structure and ground state.", "In our tests on five chlorides and bromides, the gap in r²SCAN with a U was up to 1.5 eV too narrow. We have tested no fluoride, whose gap may be several eV too narrow.", "r²SCAN+U can choose the wrong magnetic order, or give one to a crystal that really has none."], "caution": "Some of these results are doubtful; see the notes after them.", "values": {"conductivity_W_per_m_K": null}, "structure": {"cell": {"a": 7.836, "b": 5.285, "c": 7.549, "beta": 100.88}, "sites": [["Na", "4e", 0.1413, 0.216, 0.3839], ["V", "4e", 0.3281, 0.7421, 0.1978], ["F", "4e", 0.1254, 0.545, 0.1887], ["F", "4e", 0.1931, 0.0243, 0.1178], ["F", "4e", 0.3271, 0.6274, 0.9464], ["F", "4e", 0.4572, 0.066, 0.7969]], "relaxed_in": "r²SCAN+U (U = 1 eV on V)", "starting_structure": "a calculated one from the Materials Project"}, "ground_state": {"method": "r²SCAN+U", "program": "dft", "energy_above_hull_meV_per_atom": 0, "magnetic_order": "antiferromagnetic"}, "notes_on_the_results": {"notes": ["The conductivity isn't settled, since at 600 K the calculated widths of its phonons are on average 11.0% of their frequencies, and we trust this perturbation theory only up to 8%. Without four-phonon scattering, whose calculated rates are unsure once they are so high, the mean width would be 7.3%. The fitted force constants give no imaginary phonon.", "The solution itself came to 1.33 W/(m K), as a mean over directions. That and the figures below may be far off, and count as no values. In our tests, crystals that were too anharmonic mostly came out at 0.4 to 0.9 times their measured conductivities, but CuI at 4 times. The force constants were fitted to the forces in 70 randomly displaced supercells, with Born charges found by perturbation theory with PBEsol+U, on the crystal as relaxed in that, with a U of 2.4 eV on V.", "By direction, the solution came to 1.11 W/(m K) along a, 1.36 along b and 1.52 along c.", "The heat capacity is 3.09 MJ/(m³ K). In displacements as large as classical thermal motion's, the cubic forces are 30% of the harmonic ones. The strongest bonds set that figure, which says little of a loosely held atom. Over all the modes, most of which carry little heat, the phonons' widths are on average 11.0% of their frequencies, and would be 7.3% without four-phonon scattering. Four-phonon collisions make 32% of the scattering of those that carry the heat.", "Half of the heat is carried by phonons below 65 cm⁻¹, and nine tenths below 401, in a spectrum that reaches 650. Half is carried by free paths of over 1.5 nm, in modes that hold 1.9% of the heat capacity. Half is carried by phonons that are faster than 2.2 km/s, and half by those that live longer than 0.75 ps. These medians follow whichever modes still carry the heat, so more scattering can raise them.", "By frequency, in steps of 50 cm⁻¹ from zero, the shares of the heat are 38, 24, 8, 5, 3, 2, 2, 7, 4 and 3%, with 3% above 500. By branch, counted from the lowest at each wavevector, the first 6 carry 22, 19, 11, 2, 3 and 2%, and the other 66 together 40%.", "These are the 8 modes with the largest shares of the heat on this mesh of 225 wavevectors, each with its number of equivalent wavevectors, its frequency, speed and lifetime, and their joint share: branch 1 at q = (0, 0, 1/5), ×2, 22 cm⁻¹, 2.8 km/s, 12 ps, 4.3%; branch 3 at q = (0, 1/9, 0), ×2, 38 cm⁻¹, 5.3 km/s, 3.2 ps, 2.7%; branch 2 at q = (0, 1/9, 1/5), ×4, 36 cm⁻¹, 3.1 km/s, 3.7 ps, 2.5%; branch 2 at q = (1/5, 0, 0), ×2, 19 cm⁻¹, 2.2 km/s, 12 ps, 2.4%; branch 2 at q = (1/5, 1/9, 0), ×4, 27 cm⁻¹, 2.5 km/s, 4.5 ps, 1.8%; branch 3 at q = (1/5, 0, 0), ×2, 39 cm⁻¹, 4.2 km/s, 2.5 ps, 1.8%; branch 1 at q = (0, 1/9, 1/5), ×4, 25 cm⁻¹, 2.3 km/s, 5.0 ps, 1.7%; branch 1 at q = (1/5, 1/9, 0), ×4, 27 cm⁻¹, 2.6 km/s, 3.6 ps, 1.6%. The modes nearest Γ also stand for the longer waves that the mesh misses, so their shares, and those of the lowest frequencies, depend on the mesh. The four-phonon rates are sampled at random, so the lifetime and share of a mode that is scattered mostly that way can be far off.", "It would be 24% higher without four-phonon scattering, the same with one isotope of each element, and the same by relaxation times, which treat every collision as resisting the flow. Tunnelling between modes gives 57% of it, or 0.76 W/(m K), which is left out of the shares of the heat above. Our own correction for the longest sound waves, which phono3py's mesh samples poorly, gives 5% of the conductivity. In grains of 100 nm, whose walls scatter every phonon, it is 1.30 W/(m K), or 98% as much. That includes 0.76 W/(m K) of tunnelling, which was calculated again with the walls' scattering added to the modes' widths. Of the heat in those grains, tunnelling aside, half is carried below 69 cm⁻¹ and nine tenths below 406, and the lowest three branches carry 50%. With tunnelling, the conductivity within such a grain is 1.08 W/(m K) along a, 1.33 along b and 1.49 along c. Tunnelling isn't calculated again for the mean values without four-phonon scattering and with one isotope of each element, but is held at 0.76 W/(m K).", "By the fitted force constants, the lowest optical mode at Γ is 53 cm⁻¹, with 59% of its kinetic energy on F (31% on F2 and 17% on F1) and 36% on Na; and the lowest mode of the waves that double the cell, at q = (1/2, 0, 0), is 24 cm⁻¹, moving the atoms mostly along b, with 50% of its kinetic energy on F (14% on F4 and 14% on F3), 35% on V and 15% on Na. Under 40 cm⁻¹ the fit can be off by tens of cm⁻¹, and can hide a weak instability. A mode can be low because its atoms are heavy, so these shares needn't show which atom is held most loosely.", "At 600 K its phonons are strongly damped. Heat then also shifts their frequencies, which is left out, and can change the value by a third or more.", "In its harmonic spectrum, by frozen waves, a mode at Γ or on the zone's boundary is too soft, beside the calculation's noise, to be sure of its frequency or that it's real."]}, "run_times": {"this_property": ["Drawing of randomly displaced supercells: 2 s on 4 vCPUs (AMD EPYC).", "r²SCAN+U single point, 74 runs (spin-polarised): from 58 s (72 atoms, 6 k-points) to 7.3 min (120 atoms, 12 k-points) on 16 vCPUs (AMD EPYC), summing to 3.6 h.", "PBEsol+U single point, 4 runs (24 atoms, spin-polarised): from 14 s (18 k-points, light settings) to 28 s (32 k-points) on 4 vCPUs (AMD EPYC), summing to 78 s.", "PBEsol+U single point (24 atoms, 120 k-points, spin-polarised): 30 s on 16 vCPUs (AMD EPYC).", "PBEsol+U search for the lowest filling of the orbitals, 2 runs (24 atoms, 12 k-points, spin-polarised, light settings): 16 s to 1.7 min each on 4 vCPUs (AMD EPYC).", "PBEsol+U relaxation (24 atoms, 32 k-points, spin-polarised, 6 steps): 26 s on 16 vCPUs (AMD EPYC).", "PBEsol+U single point with band energies, 2 runs (24 atoms, 120 k-points, spin-polarised): 42 s (bands at 93 k-points) and 43 s (bands at 58 k-points) on 16 vCPUs (AMD EPYC).", "PBEsol+U DFPT permittivity and Born charges with their ground state (24 atoms, 48 k-points, 64-point k-mesh for the field's response in a reduced basis, spin-polarised): 5.0 min on 16 vCPUs (AMD EPYC).", "phono3py and FourPhonon, phonon Boltzmann transport with three-phonon scattering and randomly sampled four-phonon processes, after a fit of force constants to given forces (24 atoms, 225 three-phonon q-points): 11 min on 16 vCPUs (AMD EPYC).", "Together these used 62 vCPU-hours."]}}